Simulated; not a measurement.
{"formula": "Y3MgRhPt2Zn2", "space_group": "Amm2", "property": "relaxed structure and formation energy", "method": {"name": "r²SCAN", "program": "our DFT code", "known_error": "On alloys and other crystals with few anions or none in our tests, it missed measured formation enthalpies by 0.05 eV per atom and volumes by 1.5% on average. Its competing phases and elements may have used any of our builds. Put on one zero, their energies agreed within 0.13 meV per atom in nine of ten, but about one magnetic run in fifty ended in another state."}, "notes": ["A learned potential took the relaxation's first steps, and DFT finished it. No distortion of lower symmetry was looked for, except any that an order of spins or orbitals brings, so the crystal may be unstable against one.", "The values with spin–orbit coupling rest on a further run, with no atom moved. All the others leave it out. In our tests on six compounds, our DFT code and VASP differed by 0.01 eV per atom on average in the coupling's effect on the formation energy.", "The hull is built from a list of measured and predicted phases of these elements, in the same method. Most of those were relaxed by a learned potential and then loosely by DFT, which in a few left the potential's cell as it was.", "In our tests the cohesive energies of 22 transition metals missed by 0.4 eV per atom on average, and a compound carries its elements' errors in proportion.", "The states at the Fermi level are averaged over about 0.1 eV.", "A label such as Y1 counts that element's sites, in the structure's order.", "The formation energy is relative to hcp Y (ferromagnetic in r²SCAN, unlike the real metal; the moments lower that metal by about 40 meV per Y atom), hcp Mg, fcc Rh, fcc Pt and hcp Zn.", "Our list of phases has no other structure of this formula, so none was compared."], "values": {"formation_energy_eV_per_atom": -0.928, "energy_above_hull_meV_per_atom": 8, "cohesive_energy_eV_per_atom": 4.69, "band_gap_eV": 0.0, "states_at_fermi_level_per_eV_per_atom": 0.51, "unenhanced_sommerfeld_coefficient_mJ_per_K2_per_mol_of_atoms": 1.19, "density_g_per_cm3": 8.51, "volume_Å3_per_atom": 19.85, "magnetic_order": "none", "formation_energy_with_spin_orbit_eV_per_atom": -0.915, "band_gap_with_spin_orbit_eV": 0.0, "states_at_fermi_level_with_spin_orbit_per_eV_per_atom": 0.53, "dimensions_of_bonding": 3, "is_polar": true, "nearest_neighbours_Å": {"Rh–Zn": 2.61, "Mg–Rh": 2.66, "Y–Rh": 2.71, "Mg–Pt": 2.78, "Y–Pt": 2.92}, "neighbours": {"Y1": "1 Rh at 2.71 Å, 4 Pt at 2.96 Å, 4 Zn at 3.19 Å, 2 Mg at 3.37 Å and 2 Y at 3.69 Å", "Y2": "4 Pt (2 at 2.92 and 2 at 2.96 Å), 1 Rh at 3.10 Å, 4 Zn (2 at 3.14 and 2 at 3.20 Å), 2 Mg at 3.32 Å and 3 Y (1 at 3.69 and 2 at 3.77 Å)", "Mg": "2 Rh at 2.66 Å, 2 Pt at 2.78 Å, 2 Zn at 3.00 Å and 6 Y (4 at 3.32 and 2 at 3.37 Å)", "Rh": "4 Zn at 2.61 Å, 2 Mg at 2.66 Å and 3 Y (1 at 2.71 and 2 at 3.10 Å)", "Pt": "1 Mg at 2.78 Å, 2 Zn at 2.80 and 2.89 Å and 6 Y (2 at 2.92 and 4 at 2.96 Å)", "Zn": "2 Rh at 2.61 Å, 2 Pt at 2.80 and 2.89 Å, 1 Mg at 3.00 Å, 6 Y (2 at 3.14, 2 at 3.19 and 2 at 3.20 Å) and 1 Zn at 3.16 Å"}, "shortest_distances_of_other_pairs_Å": {"Mg–Mg": 3.88, "Rh–Rh": 3.88, "Pt–Pt": 3.88}, "lowest_mixture_of_other_formulas": [{"formula": "YMgPt", "space_group": "Pnma", "share_of_atoms": 0.333, "formation_energy_eV_per_atom": -1.016, "structure_is_from": "our own calculations"}, {"formula": "YPtZn", "space_group": "Pnma", "share_of_atoms": 0.333, "formation_energy_eV_per_atom": -1.04, "structure_is_by_analogy": true}, {"formula": "YRhZn", "space_group": "Pnma", "share_of_atoms": 0.333, "formation_energy_eV_per_atom": -0.753, "structure_is_from": "the Materials Project"}], "energy_above_that_mixture_meV_per_atom": 8}, "structure": {"cell": {"a": 3.882, "b": 12.635, "c": 7.282}, "sites": [["Y", "2a", 0, 0, 0], ["Y", "4d", 0, 0.2119, 0.4142], ["Mg", "2b", 0.5, 0, 0.3777], ["Rh", "2a", 0, 0, 0.6278], ["Pt", "4e", 0.5, 0.1625, 0.1198], ["Zn", "4e", 0.5, 0.125, 0.7285]], "relaxed_in": "r²SCAN", "before_relaxation": {"source": "a calculated one from the Open Quantum Materials Database", "space_group": "Amm2", "cell": {"a": 3.925, "b": 12.674, "c": 7.314}, "sites": [["Y", "2a", 0, 0, 0], ["Y", "4d", 0, 0.2098, 0.4133], ["Mg", "2b", 0.5, 0, 0.3736], ["Rh", "2a", 0, 0, 0.6222], ["Pt", "4e", 0.5, 0.1627, 0.1172], ["Zn", "4e", 0.5, 0.1247, 0.7299]]}}, "notes_on_the_results": {"notes": ["No lower state came from starting with parallel spins."]}, "run_times": {"relaxation_and_ground_state": ["The learned potential PET-MAD, first guess at the structure, which DFT may not use (9 atoms): 10 s on 4 vCPUs (Intel Xeon).", "Our DFT code, r²SCAN single point, 5 runs (9 atoms): from 16 s (180 k-points, light settings) to 39 s (540 k-points) on 4 vCPUs (AMD EPYC), summing to 2.1 min.", "Our DFT code, r²SCAN relaxation (9 atoms, 210 k-points, 6 steps): 17 s on 16 vCPUs (AMD EPYC).", "Our DFT code, r²SCAN single point with band energies (9 atoms, 240 k-points, bands at 226 k-points): 16 s on 16 vCPUs (AMD EPYC).", "Our DFT code, r²SCAN single point with density of states (9 atoms, 128 k-points, 1,024-point k-mesh for the density of states): 12 s on 16 vCPUs (AMD EPYC).", "Our DFT code, r²SCAN+SOC single point with density of states (9 atoms, 128 k-points, 1,024-point k-mesh for the density of states): 36 s on 16 vCPUs (AMD EPYC).", "Together these used 31 vCPU-minutes."]}}